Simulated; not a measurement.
{"fragment": "NbCl", "formula": "NbCl", "face": "NbSi₂(10-12)", "about": "Part of a network of reactions for the thermal atomic layer deposition of NbSi2 on itself. The slab was cut from the crystal at rev-vdW-DF2's lattice (a = 4.810, c = 6.607 Å), and is 7.6 Å thick, with its lowest 52% of atoms held and Si outermost. In rev-vdW-DF2 it had the lowest surface energy, by only 1 to 3%, of 24 endings of 6 low-index faces that aren't polar, each in its smallest cell, at chemical potentials midway between those of the film's equilibria with its two neighbouring solids. In rev-vdW-DF2's tests of this slab with Cl, CO and an adatom, a finer k-mesh than the energies' moved an energy of adsorption by up to 0.006 eV (0.5%), a wider cell (where the site was the same) by 0.01 eV (1.0%), and more held layers by 0.03 eV (2.5%), where the percentages are of those energies' mean size.", "method": "Plane-wave PAW DFT. rev-vdW-DF2 made the structures and vibrations, from starts that learned potentials proposed, and r²SCAN+rVV10, optB88-vdW and RPBE are single points on those structures. optB88-vdW is close kin to rev-vdW-DF2, so their agreement shows little, and RPBE has no dispersion, so it binds large fragments too weakly. A star marks what is adsorbed. Each fragment is alone in its cell on a clean face, where a film that grows is crowded and rough. Energies are electronic, with no zero-point energy unless they say so. The slab is Nb27Si60, with its lowest 45 atoms held, in a cell of 1.53 nm² by 25 Å, with a dipole correction. Its k-mesh is 2×2 shifted for structures and 3×3 shifted for energies, which are extrapolated from a Gaussian smearing of 0.2 eV. Each energy had a search for lower electronic states. rev-vdW-DF2's also tested for a magnet, and the other methods have spin only where it found one. Free molecules and solids were relaxed in rev-vdW-DF2 too, in cells and meshes of their own, and each method has one cutoff for them and the slab. Atoms count as bonded within 1.22 times the sum of their covalent radii plus 0.1 Å, and hollows of different stacking aren't told apart. Wavenumbers are with the slab held still, so by the reduced mass the stretch of a bond to one of its atoms is too low, by up to about half where that atom is much the lighter.", "search": "The learned potential PET-MAD relaxed 40 starts, which were made by docking it at random sites. It then tried 16 changes to the lowest. Another learned potential relaxed 48 more starts. DFT relaxed 2 of the proposed structures.", "known_errors": ["Against 9 binding energies of H, O and small molecules on Ru, Rh and Ir, derived from measurements, the mean absolute error was 0.33 eV (29% of the mean size) in rev-vdW-DF2, 0.49 (43%) in r²SCAN+rVV10, 0.33 (29%) in optB88-vdW and 0.29 (25%) in RPBE. In rev-vdW-DF2, all of them were too strong. RPBE's error is mostly that of NH₃ and two alkanes, which it binds too weakly or not at all. In rev-vdW-DF2, 7 differences between them of over 0.2 eV (0.61 on average) were 25% off, and 100% had the right sign. So rev-vdW-DF2 missed our pass mark (0.2 eV and 25%, with differences under 50% off and 85% right in sign). Trends between faces are barely tested. No measured case had a halogen, a precursor or a large ligand, or was on Mo or a compound.", "In all 26 whole reactions that were checked against tabulated enthalpies (of metal halides, carbonyls and RuO₄), all four methods put the way from the gaseous precursor to the film too far uphill, by a mean 1.6 to 1.9 eV a molecule (47% to 57% of the mean size). Their spread doesn't show this error, and how it's shared among the steps is unknown.", "A random 75 early fragments were searched again, about three times as hard and from another seed. In rev-vdW-DF2 that found a state over 0.1 eV lower (3% of a mean formation energy) in 6 of them, by at most 0.8 eV. The larger ones among them had had about 50 to 65 starts on PET-MAD, where later ones have 112."], "formation_energy_eV": {"reaction": "Nb(solid) + HCl(g) → NbCl* + 0.5 H2(g)", "rev-vdW-DF2": -1.93, "r²SCAN+rVV10": -2.17, "optB88-vdW": -1.95, "RPBE": -1.89, "range": "0.28 eV, 14% of their mean size (0.24 eV without RPBE)", "signs": "agree"}, "in_rev-vdW-DF2": {"bonded": "Nb to 2 Nb and 5 Si", "bonds_to_the_slab_Å": {"Nb1–Si(s)": [2.56, 2.59, 2.65, 2.68, 2.78], "Nb1–Nb(s)": [3.19, 3.22]}, "own_bonds_Å": {"Nb1–Cl2": 2.31}, "bader_charge_e": 0.5, "bader_charges_e": {"Nb1": 1.07, "Cl2": -0.57}, "work_function_eV": {"clean": 4.98, "with_it": 5.17}, "d_band_centre_of_the_bonded_atoms_when_clean_eV": 0.64, "largest_move_of_a_slab_atom_Å": 0.3, "wavenumbers_cm-1": "41 47 128 165 191 383", "poses_and_their_eV_above_it_on_the_structures_mesh": [["Nb to 2 Nb and 5 Si", 0.0], ["Nb to 2 Nb and 5 Si; Cl to 1 Nb", 0.54]], "structure_Å": "Nb1 0.00 0.00 0.95; Cl2 0.33 -0.37 3.21; Si(s) -0.20 0.16 -1.63; Nb(s) 0.57 2.69 -0.72; Nb(s) -2.61 -0.80 -0.70; Si(s) 1.62 -1.40 -0.66; Si(s) 2.31 0.92 0.01; Si(s) -0.79 -2.48 -0.01; Si(s) -1.81 1.59 0.10"}, "run_times": ["a search for a fragment's poses with the learned potential PET-MAD (89 atoms): 205 s on 16 vCPUs (AMD EPYC).", "relaxations with a learned potential, and not DFT (89 atoms): 8 s on one shared H100.", "rev-vdW-DF2 relaxation of a slab, 3 runs (87 to 89 atoms): 33 to 164 s each on 16 vCPUs (AMD EPYC).", "rev-vdW-DF2 single point on a slab, with a search for lower electronic states, 3 runs (87 to 89 atoms): 16 to 256 s each on 16 vCPUs (AMD EPYC).", "r²SCAN+rVV10 single point on a slab, with a search for lower electronic states, 2 runs (87 to 89 atoms): 89 to 164 s each on 16 vCPUs (AMD EPYC).", "optB88-vdW single point on a slab, with a search for lower electronic states, 2 runs (87 to 89 atoms): 48 to 51 s each on 16 vCPUs (AMD EPYC).", "RPBE single point on a slab, with a search for lower electronic states, 2 runs (87 to 89 atoms): 24 to 45 s each on 16 vCPUs (AMD EPYC).", "rev-vdW-DF2 force constants of an adsorbate by finite differences in the DFT code (89 atoms): 188 s on 16 vCPUs (AMD EPYC)."]}